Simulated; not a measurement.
{"formula": "Pd3RhO6", "space_group": "Cmmm", "property": "altermagnetism and spin splitting", "method": {"name": "r²SCAN", "program": "dft", "known_error": "Its classing of a given order agreed with a second analysis for all 137 antiferromagnets in our tests, so it is as sure as the calculated order and structure."}, "notes": ["These values belong to the calculated collinear order, which may well not be the real one, and another order would have others.", "The remaining notes are on the crystal's structure and ground state.", "Without a U, r²SCAN can turn an insulating oxide or halide with moments into a metal.", "r²SCAN can give a metal moments that are too large, or that the real one lacks, and can choose the wrong order."], "caution": "The crystal's structure or ground state is in some doubt; see the notes after the results.", "structure": {"cell": {"a": 7.316, "b": 10.004, "c": 3.08}, "sites": [["Pd", "2a", 0, 0, 0], ["Pd", "4f", 0.25, 0.25, 0.5], ["Rh", "2b", 0.5, 0, 0], ["O", "4j", 0, 0.3651, 0.5], ["O", "8p", 0.2046, 0.1261, 0]], "relaxed_in": "r²SCAN", "starting_structure": "a calculated one from the Alexandria database"}, "values": {"is_altermagnet": false, "largest_spin_moment_within_a_sphere_μB": 0.46}, "ground_state": {"method": "r²SCAN", "program": "dft", "energy_above_hull_meV_per_atom": 101, "magnetic_order": "antiferromagnetic"}, "notes_on_the_results": {"notes": ["In the calculated order, spins are opposed in all of the Rh–Rh pairs at 3.08 Å. The real crystal's pattern can be another.", "It isn't an altermagnet, since a translation takes one spin's atoms to the other's, which makes the two spins' bands the same at every k-point. None of the orders that were searched is one.", "The remaining notes are on the crystal's structure and ground state.", "The ground state leaves out spin–orbit coupling, which is strong on Rh, and can change or remove the moments, and with them the order and any gap."]}}